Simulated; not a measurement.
{"material": "amorphous Si₅₂Sr₁₇Al₁₆Y₁₅ oxynitride with 7% N", "family": "silicate glasses and oxynitrides", "design": {"base": "Si", "second": "Al", "second_percent": 16, "third": "Sr", "third_percent": 17, "fourth": "Y", "fourth_percent": 15, "nitrogen": 7}, "nominal_atomic_percent": {"Al": 6.11, "N": 4.33, "O": 57.48, "Si": 19.86, "Sr": 6.49, "Y": 5.73}, "method": "The learned potential PET-MAD-S 1.6 cooled 6 melts of about 101 atoms (starting temperature 3700 to 4400 K) at 81 to 97 K/ps, with its pressure corrected to DFT's, to 45% of their starting temperature, and then to 300 K in a few ps. r²SCAN+rVV10 then relaxed each glass's atoms and volume at 0 K. Springs kept the hot anions from pairing. So fast a quench leaves more disorder than a real glass has, and the composition may really crystallise or unmix. VASP then calculated the cells in r²SCAN+rVV10 at one k-point, without spin. A cell counts as relaxed if no force is over 0.15 eV/Å. A learned potential proposes how the ions follow a strain or a field, and directions in which it slides are pinned. That can leave one cell's modulus a fifth too high. The moduli are Voigt's averages, an upper bound. Neighbours are counted within 1.32 times the cation's usual distance to its three nearest anions, and their means are over the cations. The mean bond length averages each kind of bond's median. The formation energy is from the elements' crystals and molecules, whose runs had their own cutoff and k-meshes, with no correction. The electrons' responses are plain r²SCAN's. The spectrum is of independent electrons on a finer mesh, with the empty bands raised by HSE06's shift. Tauc's line is fitted where α is 30,000 to 200,000 per cm, and no gap is given where it ends well below the cells' lowest transitions. The index is at 633 nm, from ε∞ in a finite field, with that spectrum's dispersion.", "check_against_measurements": {"summary": "Against measurements on dense films and bulk glasses of oxides and oxynitrides, this method's mean error, and its root-mean-square error in a change, were: density 1% low and 5% (45 cases); Young's modulus 18% low and 21% (29 cases); index 1% high and 3% (34 cases); dielectric constant κ 3% low and 37% (76 cases); Tauc gap 13% low and 23% (31 cases, and 1 with no value). Over amorphous materials of all sorts, they were 1% high and 2% for 50 bond lengths, and 1% high and 13% for 53 coordination numbers. No formation energy or thermal conductivity was compared.", "properties": {"density": {"bar": "met", "least_change_taken_as_resolved": "12%"}, "Young's modulus": {"bar": "missed, with an error in a change of 21% (23% among films), against a bar of 11% and 64% for predicting no change", "least_change_taken_as_resolved": "26%"}, "refractive index": {"bar": "missed, with an error in a change of 4.1% among films, against a bar of 3.5% and 19% for predicting no change", "least_change_taken_as_resolved": "7%"}, "dielectric constant κ": {"bar": "missed, with an error in a change of 37% (45% among films), against a bar of 15% and 90% for predicting no change", "least_change_taken_as_resolved": "45%"}, "Tauc gap": {"bar": "missed, with an error in a change of 23%, against a bar of 9% and 39% for predicting no change", "least_change_taken_as_resolved": "26%"}, "mean bond length": {"bar": "missed, with an error in a change of 2.7% among films, against a bar of 2% and 22% for predicting no change", "least_change_taken_as_resolved": "4%"}, "mean coordination number": {"bar": "missed, with an error in a change of 13% (15% among films), against a bar of 10% and 69% for predicting no change", "least_change_taken_as_resolved": "17%"}}}, "density_g_per_cm3": {"mean": 3.354, "standard_error": 0.031, "cells": 6}, "youngs_modulus_gpa": {"mean": 81.463, "standard_error": 3.837, "cells": 6}, "refractive_index": {"mean": 1.674, "standard_error": 0.012, "cells": 4}, "static_dielectric_constant": {"mean": 8.612, "standard_error": 0.454, "cells": 4}, "tauc_gap_ev": {"mean": 5.617, "standard_error": 0.183, "cells": 4}, "mean_coordination": {"mean": 4.84, "standard_error": 0.054, "cells": 6}, "mean_bond_length_angstrom": {"mean": 2.019, "standard_error": 0.012, "cells": 6}, "formation_energy_ev_per_atom": {"mean": -3.095, "standard_error": 0.014, "cells": 6}, "reuss_lower_bound_on_youngs_modulus_gpa": 64.484, "neighbours": {"Al": {"N": {"number": 0.514, "median_distance_angstrom": 1.868}, "O": {"number": 3.703, "median_distance_angstrom": 1.774}}, "N": {"Al": {"number": 0.731, "median_distance_angstrom": 1.868}, "Si": {"number": 1.808, "median_distance_angstrom": 1.691}, "Sr": {"number": 0.462, "median_distance_angstrom": 2.809}, "Y": {"number": 0.385, "median_distance_angstrom": 2.401}}, "O": {"Al": {"number": 0.394, "median_distance_angstrom": 1.774}, "Si": {"number": 1.241, "median_distance_angstrom": 1.633}, "Sr": {"number": 0.718, "median_distance_angstrom": 2.594}, "Y": {"number": 0.606, "median_distance_angstrom": 2.311}}, "Si": {"N": {"number": 0.392, "median_distance_angstrom": 1.691}, "O": {"number": 3.6, "median_distance_angstrom": 1.633}}, "Sr": {"N": {"number": 0.308, "median_distance_angstrom": 2.809}, "O": {"number": 6.41, "median_distance_angstrom": 2.594}}, "Y": {"N": {"number": 0.286, "median_distance_angstrom": 2.401}, "O": {"number": 6.029, "median_distance_angstrom": 2.311}}}, "spectrum": {"note": "Near and below the gap it includes the defect states that so fast a quench leaves.", "photon_energy_ev": [4.6, 5.1, 5.6, 6.1, 6.6, 7.1, 7.6, 8.1, 8.6], "epsilon_2": [0.003, 0.008, 0.031, 0.108, 0.256, 0.447, 0.729, 1.235, 1.722]}, "notes_on_the_results": {"remarks": ["HSE06's highest filled and lowest empty levels at Γ, which may be a defect's, lie 4.84, 4.43, 4.62, 5.16 eV apart in the cells. It puts the six levels on each side of the gap 1.04 eV further apart, on average, than r²SCAN does.", "Tauc's line is fitted to the cells' mean r²SCAN spectrum of independent electrons, raised by that much, where α is 30,000 to 200,000 cm⁻¹. α first reaches 10,000 cm⁻¹ at 5.95 eV and 100,000 cm⁻¹ at 7.30 eV.", "The cells' own indices are 1.640, 1.675, 1.684, 1.695, and those cells' mean density is 3.373 g/cm³."]}, "run_times": ["melt and quench on the learned potential PET-MAD-S 1.6 (with VASP's single points, to correct its pressure), 6 runs (97 to 102 atoms): 6,257 to 7,250 s each on 4 vCPUs (AMD EPYC).", "r²SCAN+rVV10 relaxation in VASP, 6 runs (97 to 102 atoms): 404 to 1,417 s each on 16 vCPUs (AMD EPYC, Intel Xeon).", "r²SCAN response to a field in VASP, 4 runs (100 to 102 atoms): 1,062 to 1,861 s each on 16 vCPUs (AMD EPYC, Intel Xeon).", "r²SCAN+rVV10 force constants in VASP, 4 runs (100 to 102 atoms): 650 to 785 s each on 16 vCPUs (AMD EPYC).", "r²SCAN+rVV10 elastic constants in VASP, 6 runs (97 to 102 atoms): 759 to 1,596 s each on 16 vCPUs (AMD EPYC, Intel Xeon).", "HSE06 levels in VASP, 4 runs (100 to 102 atoms): 195 to 264 s each on 16 vCPUs (AMD EPYC, Intel Xeon).", "r²SCAN optical spectrum in VASP, 4 runs (100 to 102 atoms): 510 to 1,736 s each on 16 vCPUs (AMD EPYC, Intel Xeon)."]}